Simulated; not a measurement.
{"formula": "ScAuGe", "space_group": "P-62m", "property": "band gap", "method": {"name": "HSE06, without phonons or spin–orbit coupling, but for the values that name the coupling", "program": "dft", "known_error": "In our tests HSE06 closed several narrow gaps, of up to 0.3 eV, and an optical one of 0.75 eV. A zero can also be false where the real crystal has a lower symmetry."}, "caution": "The crystal's structure or ground state is in some doubt; see the notes after the results.", "structure": {"cell": {"a": 6.903, "c": 3.977}, "sites": [["Sc", "3f", 0.4109, 0, 0], ["Au", "3g", 0.7341, 0, 0.5], ["Ge", "1a", 0, 0, 0], ["Ge", "2d", "1/3", "2/3", 0.5]], "relaxed_in": "r²SCAN", "starting_structure": "a calculated one from the Open Quantum Materials Database"}, "values": {"band_gap_eV": 0.0, "band_gap_with_spin_orbit_eV": 0.0}, "ground_state": {"method": "r²SCAN", "program": "dft", "energy_above_hull_meV_per_atom": 17, "band_gap_eV": 0.0, "band_gap_with_spin_orbit_eV": 0.0, "magnetic_order": "none"}, "notes_on_the_results": {"notes": ["The valence and conduction bands overlap, by at least 0.29 eV.", "When HSE06 is made self-consistent with spin–orbit coupling, any gap is still under 0.05 eV.", "The remaining notes are on the crystal's structure and ground state.", "The crystal lies 17 meV per atom above another structure of this formula, a measured one (COD 1510169) in space group P6_3mc."]}, "run_times": {"this_property": ["HSE06 single point with band energies (9 atoms, 112 k-points, bands at 6 k-points): 99 s on 16 vCPUs (Intel Xeon).", "HSE06+SOC single point with band energies (9 atoms, 112 k-points, bands at 4 k-points): 6.3 min on 32 vCPUs (Intel Xeon).", "Together these used 3.8 vCPU-hours."]}}